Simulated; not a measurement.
{"formula": "CsNa5Te3", "space_group": "Cmcm", "property": "Bader charges", "method": {"name": "r²SCAN+rVV10, with Bader's analysis of the density", "program": "our DFT code", "known_error": "In our tests on over 100 crystals, our DFT code's and VASP's mean charges of an element differed by 0.01 e in the median, and by about 0.3 e at most, in perchlorates, where our DFT code's match a calculation with all the electrons."}, "notes": ["A Bader charge is not an oxidation state: in a salt it's usually smaller, and in an alloy it also counts how the atoms share the space.", "Our own script averages the atoms' charges, and gives any maximum of the density on a bond between two like atoms of a non-metal or metalloid to those atoms.", "The values leave out spin–orbit coupling.", "The remaining notes are on the crystal's structure and ground state.", "The gap in r²SCAN+rVV10 is typically 20 to 30% too narrow, by our tests.", "With spin–orbit coupling a gap in r²SCAN+rVV10 is usually too narrow, so it needn't be nearer the real one than the gap without."], "values": {"mean_charges_e": {"Cs": 0.77, "Na": 0.82, "Te": -1.62}, "mean_basin_volumes_Å3": {"Cs": 44.8, "Na": 11.0, "Te": 66.9}}, "structure": {"cell": {"a": 4.979, "b": 16.585, "c": 14.546}, "sites": [["Cs", "4c", 0, 0.1772, 0.25], ["Na", "4a", 0, 0, 0], ["Na", "8f", 0, 0.1923, 0.5624], ["Na", "8f", 0, 0.4563, 0.1411], ["Te", "4c", 0, 0.9036, 0.25], ["Te", "8f", 0, 0.3752, 0.549]], "relaxed_in": "r²SCAN+rVV10", "starting_structure": "a calculated one from the Alexandria database"}, "ground_state": {"method": "r²SCAN+rVV10", "program": "our DFT code", "energy_above_hull_meV_per_atom": 28, "magnetic_order": "none"}, "run_times": {"this_property": ["Our DFT code, r²SCAN+rVV10 single point with Bader charges (18 atoms, 80 k-points): 13 s on 16 vCPUs (Intel Xeon)."]}}